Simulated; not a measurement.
{"formula": "CaCdSiO4", "space_group": "Pnma", "property": "refractive index and optical absorption", "method": {"name": "r²SCAN by independent particles, moved to HSE06's gap, without excitons, local fields, phonons or spin–orbit coupling", "program": "dft", "known_error": "In our tests on 54 crystals with direct gaps over 1.2 eV, it missed the refractive index measured below the gap by 3% on average, while Abbe numbers were about a quarter too high, and absorption near the edge was often only half the measured."}, "notes": ["The remaining notes are on the crystal's structure and ground state.", "The gap in r²SCAN is typically 20 to 30% too narrow, by our tests."], "structure": {"cell": {"a": 11.283, "b": 6.632, "c": 5.045}, "sites": [["Ca", "4c", 0.2208, 0.25, 0.4883], ["Cd", "4a", 0, 0, 0], ["Si", "4c", 0.4055, 0.25, 0.9248], ["O", "4c", 0.041, 0.25, 0.7036], ["O", "4c", 0.4066, 0.25, 0.2474], ["O", "8d", 0.1604, 0.5525, 0.2951]], "relaxed_in": "r²SCAN", "starting_structure": "a guess, made by putting other elements into another crystal's structure, and relaxing or resizing it with learned potentials"}, "values": {"refractive_index_at_long_wavelengths": 1.73, "electronic_permittivity": 2.99, "refractive_index_at_589_nm": 1.75, "refractive_index_at_589_nm_by_polarisation": {"along a": 1.73, "along b": 1.75, "along c": 1.76}, "birefringence_at_long_wavelengths": 0.027, "birefringence_at_589_nm": 0.028, "abbe_number": 49, "onset_of_direct_absorption_at_1_per_μm_eV": 5.41, "onset_above_band_gap_eV": 1.2, "onset_of_direct_absorption_at_10_per_μm_eV": 6.09, "direct_absorption_at_589_nm_per_μm": 0, "efficiency_of_an_ideal_solar_cell_0.5_μm_thick_by_direct_absorption_percent": 0.0}, "ground_state": {"method": "r²SCAN", "program": "dft", "energy_above_hull_meV_per_atom": 0, "magnetic_order": "none"}, "notes_on_the_results": {"notes": ["Every transition is moved up by 1.07 eV, which makes the least direct gap 4.22 eV, as in HSE06. That is also its band gap.", "The transition across r²SCAN's least direct gap, at Γ, is forbidden or nearly so: its Kane energy 2|p|²/m is under 0.01 eV. The first transition at that point whose mean Kane energy is 1 eV or more lies 1.23 eV higher.", "Direct absorption that is under 1 per μm, but can still matter in a thick piece, begins at the least direct gap of 4.22 eV.", "Some polarisation reaches 1 per μm at 5.29 eV, and at 5.44 eV all of them do, a spread of 0.15 eV. By axis, it is first reached at 5.44 eV along a, 5.41 eV along b and 5.29 eV along c.", "Up to 11 eV, the mean ε₂, smoothed by 0.1 eV, has peaks of 1.9 at 7.3 eV and 3.2 at 9.6 eV.", "The onsets share the error of HSE06's gap. In our tests on crystals other than halides to which it gave 4 to 6 eV, HSE06 missed 14 measured band gaps by 0.4 eV on average, nearly always too narrow, and 28 edges of absorption by as much, either way."]}, "run_times": {"this_property": ["HSE06 single point with band energies (28 atoms, 18 k-points, bands at 7 k-points): 33 s on 16 vCPUs (Intel Xeon).", "r²SCAN single point with independent-particle optics (28 atoms, 48 k-points, 24-point k-mesh for the optics, 218 bands, k·p interpolation between the k-points): 2.1 min on 4 vCPUs (Intel Xeon).", "r²SCAN single point with independent-particle optics (28 atoms, 48 k-points, 1 k-point for the optics, 64 empty bands): 43 s on 4 vCPUs (Intel Xeon).", "Together these used 20 vCPU-minutes."]}}